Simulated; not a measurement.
{"formula": "MgSb2H4F16", "space_group": "P-1", "property": "band gap", "method": {"name": "HSE06, without phonons or spin–orbit coupling, but for the values that name the coupling", "program": "dft"}, "notes": ["Whether the gap is direct is left open, since the calculated cell is nearly 2 copies of a smaller one, whose bands it folds together.", "The change that spin–orbit coupling makes to the gap is from HSE06 made self-consistent with it."], "structure": {"cell": {"a": 4.988, "b": 5.87, "c": 8.977, "alpha": 89.82, "beta": 91.4, "gamma": 91.02}, "sites": [["Mg", "1a", 0, 0, 0], ["Sb", "2i", 0.4823, 0.7401, 0.7431], ["H", "2i", 0.021, 0.7471, 0.4598], ["H", "2i", 0.0513, 0.7455, 0.2348], ["F", "2i", 0.0934, 0.2491, 0.6268], ["F", "2i", 0.1291, 0.7598, 0.136], ["F", "2i", 0.1681, 0.7433, 0.6189], ["F", "2i", 0.2128, 0.2305, 0.1194], ["F", "2i", 0.3112, 0.9616, 0.869], ["F", "2i", 0.3313, 0.5169, 0.8645], ["F", "2i", 0.3424, 0.4768, 0.3686], ["F", "2i", 0.368, 0.0181, 0.3636]], "relaxed_in": "r²SCAN+rVV10", "starting_structure": "a guess, made by putting other elements into another crystal's structure, and relaxing or resizing it with learned potentials"}, "values": {"band_gap_eV": 7.54, "gap_type": null, "least_direct_gap_eV": null, "band_gap_with_spin_orbit_eV": 7.54}, "ground_state": {"method": "r²SCAN+rVV10", "program": "dft", "energy_above_hull_meV_per_atom": 0, "band_gap_eV": 6.0, "band_gap_with_spin_orbit_eV": 6.0, "magnetic_order": "none"}, "notes_on_the_results": {"on_the_method": {"known_error": "In our tests on 19 halides to which it gave over 6 eV, HSE06 was 2 eV narrower than the measured gap on average."}}, "run_times": {"this_property": ["HSE06 single point with band energies, 2 runs (23 atoms): 19 s (24 k-points, bands at 6 k-points) and 25 s (18 k-points, bands at 1 k-point) on 16 vCPUs (Intel Xeon).", "HSE06+SOC single point with band energies (23 atoms, 18 k-points, bands at 1 k-point): 2.3 min on 16 vCPUs (Intel Xeon).", "Together these used 49 vCPU-minutes."]}}